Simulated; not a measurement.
{"formula": "Ni5MnSe8", "space_group": "F-43m", "property": "relaxed structure and formation energy", "method": {"name": "r²SCAN", "program": "dft", "known_error": "On magnetic metals in our tests, it missed measured formation enthalpies by 0.08 eV per atom and volumes by 2% on average. Its competing phases and elements may have used any of our builds. Put on one zero, their energies agreed within 0.13 meV per atom in nine of ten, but about one magnetic run in fifty ended in another state."}, "notes": ["A learned potential took the relaxation's first steps, and DFT finished it. No distortion of lower symmetry was looked for, except any that an order of spins or orbitals brings, so the crystal may be unstable against one.", "The hull is built from a list of measured and predicted phases of these elements, in the same method. Most of those were relaxed by a learned potential and then loosely by DFT, which in a few left the potential's cell as it was.", "In our tests the cohesive energies of 22 transition metals missed by 0.4 eV per atom on average, and a compound carries its elements' errors in proportion.", "The states at the Fermi level are averaged over about 0.1 eV.", "A label such as Ni1 counts that element's sites, in the structure's order.", "Our list of phases has no other structure of this formula, so none was compared.", "Without a U, r²SCAN can turn an insulating sulfide or selenide with moments into a metal, as r²SCAN did GaV₄S₈ in our tests, though most such metals had no gap in HSE06 either.", "r²SCAN can give a metal moments that are too large, or that the real one lacks, and can choose the wrong order."], "values": {"formation_energy_eV_per_atom": -0.408, "energy_above_hull_meV_per_atom": 37, "cohesive_energy_eV_per_atom": 3.74, "band_gap_eV": 0.0, "states_at_fermi_level_per_eV_per_atom": 0.44, "unenhanced_sommerfeld_coefficient_mJ_per_K2_per_mol_of_atoms": 1.03, "density_g_per_cm3": 6.28, "volume_Å3_per_atom": 18.52, "magnetic_order": "ferrimagnetic", "kind_of_order_is_decided_in_this_method": true, "net_moment_μB_per_formula_unit": 2.19, "dimensions_of_bonding": 3, "is_polar": false, "nearest_neighbours_Å": {"Ni–Se": 2.34, "Mn–Se": 2.4}, "neighbours": {"Ni1": "4 Se at 2.34 Å [NiSe₄ tetrahedron]", "Ni2": "6 Se (3 at 2.42 and 3 at 2.44 Å) [NiSe₆ octahedron, angles 84 to 95°]", "Mn": "4 Se at 2.40 Å [MnSe₄ tetrahedron]", "Se1": "1 Mn at 2.40 Å and 3 Ni at 2.42 Å", "Se2": "4 Ni (1 at 2.34 and 3 at 2.44 Å)"}, "shortest_distances_of_other_pairs_Å": {"Ni–Ni": 3.56}, "lowest_mixture_of_other_formulas": [{"formula": "Ni3Se4", "space_group": "Fd-3m", "share_of_atoms": 0.75, "formation_energy_eV_per_atom": -0.368, "structure_is_from": "the Materials Project"}, {"formula": "MnSe", "space_group": "F-43m", "share_of_atoms": 0.143, "formation_energy_eV_per_atom": -0.94, "structure_is_from": "the Materials Project"}, {"formula": "NiSe2", "space_group": "Pa-3", "share_of_atoms": 0.107, "formation_energy_eV_per_atom": -0.325, "structure_is_from": "the Materials Project"}], "energy_above_that_mixture_meV_per_atom": 37}, "structure": {"cell": {"a": 10.122}, "sites": [["Ni", "4a", 0, 0, 0], ["Ni", "16e", 0.6256, 0.6256, 0.6256], ["Mn", "4c", 0.25, 0.25, 0.25], ["Se", "16e", 0.387, 0.387, 0.387], ["Se", "16e", 0.8664, 0.8664, 0.8664]], "relaxed_in": "r²SCAN", "before_relaxation": {"source": "a calculated one from the Alexandria database", "space_group": "F-43m", "cell": {"a": 10.099}, "sites": [["Ni", "4a", 0, 0, 0], ["Ni", "16e", 0.6261, 0.6261, 0.6261], ["Mn", "4c", 0.25, 0.25, 0.25], ["Se", "16e", 0.3858, 0.3858, 0.3858], ["Se", "16e", 0.866, 0.866, 0.866]]}}, "notes_on_the_results": {"notes": ["Through its 4 Se, Ni1 shares corners with 12 Ni (Ni–Se–Ni 123°). Through its 6 Se, Ni2 shares edges with 6 Ni, and corners with 3 Ni (Ni–Se–Ni 123°) and 3 Mn. Through its 4 Se, Mn shares corners with 12 Ni.", "The formation energy is relative to ferromagnetic fcc Ni, antiferromagnetic δ-Mn (lower in r²SCAN than its usual form) and trigonal Se.", "The MnSe in the mixture lies 40 meV per atom below its usual form, which is in space group Fm-3m (COD 1541251)."]}, "run_times": {"relaxation_and_ground_state": ["The learned potential PET-OMat, first guess at the structure, which DFT may not use (14 atoms): 10 s on 4 vCPUs (AMD EPYC).", "r²SCAN single point, 21 runs (14 atoms, spin-polarised): from 19 s (4×4×4 k-mesh, light settings) to 2.7 min (5×5×5 k-mesh, light settings) on 4 vCPUs, summing to 18 min.", "r²SCAN single point, 8 runs (28 atoms, spin-polarised): from 27 s (64 k-points, light settings) to 72 s (196 k-points) on 16 vCPUs, summing to 6.6 min.", "r²SCAN relaxation (14 atoms, 6×6×6 k-mesh, spin-polarised, 5 steps): 3.5 min on 16 vCPUs (AMD EPYC).", "r²SCAN relaxation, 4 runs (spin-polarised): from 23 s (14 atoms, 7×7×7 k-mesh, 5 steps) to 89 s (28 atoms, 245 k-points, 4 steps) on 16 vCPUs (AMD EPYC), summing to 4.2 min.", "r²SCAN single point with band energies (14 atoms, 7×7×7 k-mesh, bands at 47 k-points, spin-polarised): 28 s on 16 vCPUs (AMD EPYC).", "Together these used 5.1 vCPU-hours."]}}